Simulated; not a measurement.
{"formula": "LaCr4Al8", "space_group": "I4/mmm", "property": "orbital make-up of the electronic states", "method": {"name": "r²SCAN, with Löwdin's projections of the states", "program": "our DFT code", "known_error": "In our tests on 61 crystals, our DFT code and VASP agreed within 0.05 eV on a centre and 1 point on a share nine times in ten, but another choice of orbitals often changes a share by 10 to 60% of itself, and typically moves a centre by 0.1 eV, or by 0.3 for an early metal's d and 0.7 for a metal's p."}, "notes": ["Our DFT code projects the states on free atoms' orbitals, made orthogonal by Löwdin's method, and our own script averages over energy, so counts and shares are approximate.", "A shell's centre is the mean energy of the middle 80% of its filled states, over all its element's atoms, and its marks are the means around their 10% and 90% points. Its count includes its share of the bonds, so a formally empty shell has one too.", "Energies are from the Fermi level, and states are counted down to −12 eV, or −17 for La 5d, Cr 3d and Al 3p. A shell may have gaps between its marks, so its centre is a mean and needn't be a level. Weight in a distant band can pull a mark far out, and the centre too.", "Densities of states are of both spins, and are converged to about 5%, except beside narrow peaks and in dips. Those at the Fermi level are averaged over about 0.1 eV, so beside a steep edge they take in its tail.", "The rest of the states lies in shells that aren't named, such as most elements' outer s, or in no orbital, as between the atoms. Most metals' empty p shells aren't projected on, so their neighbours' counts and shares take in part of that weight.", "The d shell of La is wide enough to take in part of the neighbours' states, so its weight in the filled states and at the Fermi level can be too high.", "The f shell of La is empty in the free atom, so its count is mixed in from other states, and its weight in the filled states and at the Fermi level depends much on the projection.", "The remaining notes are on the crystal's structure and ground state.", "r²SCAN puts the magnetic metals Cr, Fe and Co too low in energy beside many of their compounds, so one that has been made can seem unstable, most of all where that element is among its competing phases.", "r²SCAN can give a metal moments that are too large, or that the real one lacks, and can choose the wrong order."], "structure": {"cell": {"a": 9.152, "c": 5.23}, "sites": [["La", "2a", 0, 0, 0], ["Cr", "8f", 0.25, 0.25, 0.25], ["Al", "8i", 0.3519, 0, 0], ["Al", "8j", 0.2709, 0.5, 0]], "relaxed_in": "r²SCAN", "starting_structure": "a calculated one from the Materials Project"}, "values": {"filled_shells": {"La 5d": {"electrons_per_atom": 2.5, "centre_eV": -2.55, "lower_mark_eV": -6.0, "upper_mark_eV": -0.6}, "La 4f": {"electrons_per_atom": 0.2, "centre_eV": -1.8, "lower_mark_eV": -4.2, "upper_mark_eV": -0.3}, "Cr 3d": {"electrons_per_atom": 5.1, "centre_eV": -2.46, "lower_mark_eV": -4.2, "upper_mark_eV": -1.1}, "Al 3p": {"electrons_per_atom": 2.2, "centre_eV": -3.6, "lower_mark_eV": -7.7, "upper_mark_eV": -1.0}}, "states_at_the_fermi_level_per_eV_per_atom": 0.27, "mean_states_per_eV_per_atom_in_ranges_from_the_fermi_level": {"−1.5 to 0 eV": 0.41, "−0.3 to 0 eV": 0.25, "0 to 0.3 eV": 0.35, "0 to 1.5 eV": 0.69}, "shares_at_the_fermi_level_percent": {"Cr 3d": 43, "Al 3p": 31, "La 5d": 11, "La 4f": 1, "the rest": 14}, "states_at_the_fermi_level_per_eV_per_atom_of_its_element": {"La 5d": 0.39, "La 4f": 0.048, "Cr 3d": 0.37, "Al 3p": 0.13}}, "ground_state": {"method": "r²SCAN", "program": "our DFT code", "energy_above_hull_meV_per_atom": 9, "magnetic_order": "antiferromagnetic"}, "notes_on_the_results": {"notes": ["Within 1.5 eV of the Fermi level the density of states, per eV and atom and averaged over about 0.1 eV, is highest (1.04) at +1.40 eV. Within 1.5 eV of the Fermi level it is lowest (0.25) at −0.25 eV."]}, "run_times": {"this_property": ["Our DFT code, r²SCAN single point with density of states (26 atoms, 112 k-points, 637-point k-mesh for the density of states, spin-polarised): 80 s on 16 vCPUs (AMD EPYC)."]}}